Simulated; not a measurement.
{"formula": "Ru6PdP4", "space_group": "P-6m2", "property": "optical response and colour of a metal", "method": {"name": "r²SCAN", "program": "dft", "known_error": "In our tests on 21 metals, its reflectance near 633 nm missed the measured one by 4 percentage points in the median, but by 19 to 28 in copper, TiN and AuAl₂, and in an earlier test by 38 in VN."}, "notes": ["The spectrum is that of independent particles, without local fields or spin–orbit coupling. The free electrons' damping isn't calculated, but taken as 0.1 eV. The transitions between bands are smeared by 0.1 eV, and their lifetimes, which would smooth peaks and dips, are left out.", "A reflectance is a flat surface's at normal incidence, and the colour is that of its mirror reflection in daylight. They and ε are means over polarisations. The film is free-standing and has that mean ε, and the sunlight is AM1.5G. The sphere is far smaller than the wavelength, and a value for a range is a mean over photon energy.", "The lowest plasmon is taken as the first energy at which ε₁ rises through zero with an ε₂ under 2, or under 5 if that zero is sharp. The strongest peak of energy loss can lie far higher. Over 8 eV ε₁ often grazes zero, so the plasmon can be many eV wide, and another zero could have counted. Its energy hasn't been tested against measurement."], "values": {"unscreened_plasma_energy_of_free_electrons_eV": 2.36, "least_unscreened_plasma_energy_over_polarisations_eV": 2.16, "polarisation_of_plasmon_and_onset": "along c", "lowest_plasmon_eV": 22.89, "interband_onset_eV": null, "reflectance_percent": {"450 nm": 49, "550 nm": 53, "633 nm": 54, "650 nm": 53}, "permittivity_at_633_nm": {"ε1": 4.0, "ε2": 24}, "interband_ε2": {"0.5 eV": 88, "0.75 eV": 55, "1 eV": 46, "1.25 eV": 32, "1.5 eV": 28, "2 eV": 23, "3 eV": 14, "5 eV": 12}, "colour_CIELAB": {"L*": 78, "a*": -2, "b*": 5, "C*": 5}, "sunlight_absorbed_by_an_opaque_piece_percent": 43, "daylight_through_a_10_nm_film_percent": 21, "width_of_hyperbolic_range_eV": 0.0, "absorption_of_a_small_sphere_in_water_um2_per_um3": {"400 to 700 nm": 13, "700 to 1350 nm": 4.8}, "mean_interband_ε2_from_800_to_2500_nm": 46}, "structure": {"cell": {"a": 7, "c": 3.483}, "sites": [["Ru", "3j", 0.5376, 0.4624, 0], ["Ru", "3k", 0.1933, 0.8067, 0.5], ["Pd", "1a", 0, 0, 0], ["P", "1c", "1/3", "2/3", 0], ["P", "3k", 0.8165, 0.1835, 0.5]], "relaxed_in": "r²SCAN", "starting_structure": "a calculated one from the Alexandria database"}, "ground_state": {"method": "r²SCAN", "program": "dft", "energy_above_hull_meV_per_atom": 91, "magnetic_order": "none"}, "notes_on_the_results": {"notes": ["The free electrons' plasma energy is 2.36 eV (2.2 across c and 2.7 along c). The plasmon is given for light polarised along c, where the crystal conducts best. That polarisation's ε₁ first rises through zero at 1.49 eV, but with an ε₂ of 18 that is too damped to count as a plasmon. The lowest zero that is sharp, or has little loss, is the plasmon at 22.89 eV.", "For light polarised along c, the ε₂ of the transitions between bands is already over 1 at 0.3 eV, the lowest energy that is looked at, so no onset is given. A clear window, in which it stays under 1 just above the plasmon, is looked for only where the plasmon lies under 5 eV.", "At 633 nm, depending on the polarisation, it reflects 56% across c and 48% along c, a contrast of 9 points by the unrounded values.", "The absorption of a small sphere of it in water has no strong, clear peak between 0.5 and 5 eV, but rises to 44 μm² per μm³ by 5 eV. The sphere's plasmon needs ε₁ near −3.5 and a small ε₂.", "From 0.3 eV, the lowest energy that is looked at, to 1.04 eV, ε₁ is negative for one polarisation and positive for another, and that is the widest of several such stretches. But to count as hyperbolic it has to be larger in size than ε₂ in both, and no such range is 0.05 eV wide. Within that stretch it comes nearest at 0.81 eV, where ε is 16 + 58i across c and −14 + 51i along c."]}, "run_times": {"this_property": ["r²SCAN single point with independent-particle optics (11 atoms, 637 k-points, 150 bands, k·p interpolation between the k-points): 3.5 min on 4 vCPUs (Intel Xeon)."]}}